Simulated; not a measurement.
{"formula": "SrMg4Au5", "space_group": "P4/mmm", "property": "plasma frequency and Fermi velocity", "method": {"name": "r²SCAN", "program": "The DFT code and BoltzTraP2 26.3.1", "known_error": "In our tests on 28 metals, its plasma frequencies missed the measured ones by 13% in the median and were mostly too high, most of all in the magnets Fe and FeSn, at 1.7 and 2.6 times the measured."}, "notes": ["BoltzTraP2 interpolated the bands from 720 irreducible k-points. The sums over the Fermi surface are at 300 K, without spin–orbit coupling. The plasma frequency is Drude's, unscreened. All electrons are taken to have one mean free path λ, which isn't calculated. Correlations that make electrons heavier are left out."], "values": {"plasma_frequency_eV": 6.72, "rms_fermi_velocity_1e5_m_per_s": 9.85, "resistivity_times_mean_free_path_1e-16_ohm_m2": 11.7, "lowest_plasma_frequency_eV": 4.64, "highest_plasma_frequency_eV": 7.55, "resistivity_times_mean_free_path_along_best_axis_1e-16_ohm_m2": 9.57, "resistivity_times_mean_free_path_along_worst_axis_1e-16_ohm_m2": 20.8}, "structure": {"cell": {"a": 3.392, "c": 16.746}, "sites": [["Sr", "1a", 0, 0, 0], ["Mg", "2g", 0, 0, 0.2208], ["Mg", "2g", 0, 0, 0.4076], ["Au", "1d", 0.5, 0.5, 0.5], ["Au", "2h", 0.5, 0.5, 0.1331], ["Au", "2h", 0.5, 0.5, 0.3156]], "relaxed_in": "r²SCAN", "starting_structure": "a calculated one from the Alexandria database"}, "ground_state": {"method": "r²SCAN", "program": "dft", "energy_above_hull_meV_per_atom": 46, "magnetic_order": "none"}, "notes_on_the_results": {"notes": ["The plasma frequency is 7.55 eV in the ab plane and 4.64 along c, with a root mean square of 6.72. On their own k-mesh, these sums have 0.34 states per eV and atom at the Fermi level.", "The resistivity times λ is 9.57 × 10⁻¹⁶ Ω m² in the ab plane and 20.8 along c, with a harmonic mean of 11.7."]}, "run_times": {"this_property": ["r²SCAN single point with band energies (10 atoms, 256 k-points, bands at 56 k-points): 23 s on 4 vCPUs (AMD EPYC).", "r²SCAN single point with band energies, 6 runs (10 atoms, 256 k-points): from 10 s (bands at 128 k-points) to 21 s (bands at 720 k-points) on 16 vCPUs (AMD EPYC), summing to 84 s.", "BoltzTraP2, band interpolation and Boltzmann transport, 4 runs (10 atoms, 6 bands): from 10 s (56 irreducible k-points) to 15 s (720 irreducible k-points) on 4 vCPUs (AMD EPYC), summing to 47 s.", "Together these used 27 vCPU-minutes."]}}